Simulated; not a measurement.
{"formula": "LaRu4P12", "space_group": "Im-3", "property": "relaxed structure and ground state", "method": {"name": "r²SCAN+D3", "program": "dft", "in_general": "The crystal is relaxed with density functional theory in a plane-wave PAW code, using r²SCAN+D3, with spin. That is r²SCAN, a meta-GGA functional, with the D3(BJ) correction for dispersion forces. DFT starts from a learned potential's guess (PET-MAD or PET-OMat) where that lies near the starting structure, and from the starting structure too where the guess goes far. A few collinear magnetic orders are tried wherever a moment survives, and the relaxation keeps the starting symmetry unless such an order lowers it. All this is at 0 K, for perfectly ordered crystals, without zero-point energy, spin–orbit coupling or a Hubbard U. D3 adds an attraction between pairs of atoms, whose strength goes by their elements and their numbers of neighbours. It is used with Becke–Johnson damping and without its three-body term. D4 has one, but its pair terms differ too, since they depend on charges and have other fitted numbers. In the binding between layers, chains or molecules, that difference outweighed the triples in about half of 38 crystals that we compared. For some elements the pairs' strength can change abruptly with the number of neighbours, which put steps of up to 75 meV per atom in the energies of their measured crystals as we scaled the cells. Such steps turned up with Cr, Mn, Fe, Co, Ni, Ge, Mo, Tc, Ru, Pd, In, Sn, W, Re, Tl and Pb, though seldom with some of them."}, "notes": ["The dispersion term of r²SCAN+D3 can change abruptly with an atom's number of neighbours. As we scaled measured crystals' cells, this put steps of up to 7 meV per atom in the energies of some with Ru. We didn't check this crystal or its elements' references for such a step. One could make its cell and energy wrong."], "values": {"volume_Å3_per_atom": 15.32, "density_g_per_cm3": 5.83, "formation_energy_eV_per_atom": -0.814, "band_gap_eV": 0.0, "magnetic_order": "none"}, "structure": {"cell": {"a": 8.046}, "sites": [["La", "2a", 0, 0, 0], ["Ru", "8c", 0.25, 0.25, 0.25], ["P", "24g", 0, 0.1439, 0.3584]], "relaxed_in": "r²SCAN+D3", "starting_structure": "a calculated one from the Materials Project", "before_relaxation": {"space_group": "Im-3", "cell": {"a": 8.08}, "sites": [["La", "2a", 0, 0, 0], ["Ru", "8c", 0.25, 0.25, 0.25], ["P", "24g", 0, 0.1437, 0.3586]]}}, "notes_on_the_results": {"notes": ["Relaxed LaRu₄P₁₂: space group Im-3, 17 atoms in the primitive cell, 15.32 Å³ per atom, 5.83 g/cm³", "Neighbours: La has 12 P at 3.11 Å and 8 Ru at 3.48 Å. Ru has 6 P at 2.35 Å and 2 La at 3.48 Å [RuP₆ octahedron, angles 82 to 98°]. P has 2 P at 2.28 and 2.32 Å, 2 Ru at 2.35 Å and 1 La at 3.11 Å.", "Formation energy: −0.814 eV per atom, from double hcp La (space group P6_3/mmc), hcp Ru (space group P6_3/mmc) and black P (space group Cmce; measured enthalpies usually start from red P or else from white P, which lies higher).", "Magnetism: no moments survive from a start with parallel spins.", "Band gap (r²SCAN+D3): none, so it is a metal. The density of states at the Fermi level, averaged over about 0.1 eV, is 0.26 per eV per atom."]}, "run_times": {"this_calculation": ["r²SCAN+D3 single point, 4 runs (17 atoms): from 5 s (5×5×5 k-mesh, light settings) to 16 s (32 k-points, spin-polarised) on 4 vCPUs, summing to 38 s.", "r²SCAN+D3 relaxation (17 atoms, 6×6×6 k-mesh, 5 steps): 7 s on 16 vCPUs (AMD EPYC).", "r²SCAN+D3 single point with band energies (17 atoms, 6×6×6 k-mesh, bands at 57 k-points): 6 s on 16 vCPUs (AMD EPYC).", "s-dftd3, D3 dispersion energies at several volumes (17 atoms): 1 s on 4 vCPUs (Intel Xeon).", "Together these used 6.1 vCPU-minutes."]}}